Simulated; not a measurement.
{"formula": "Zn2(O2)F4", "space_group": "C2/m", "property": "electric field gradients and quadrupole couplings", "method": {"name": "r²SCAN+rVV10", "program": "dft", "known_error": "In our tests on 74 crystals, none a known magnet or with a U, 83 quadrupole couplings lay typically 10% from the measured ones, but small ones can be far off, and in four salts with nearly degenerate d orbitals Fe's Mössbauer splittings were mostly 1.6 to 3 times too large."}, "notes": ["The gradients are for atoms at rest. Vzz is the tensor's principal value of largest size. A coupling is the size of eQVzz/h, for the isotope's tabulated quadrupole moment Q (Stone, IAEA, INDC(NDS)-0833, 2021). A site's number counts its element's sites in the structure's order.", "The gradients are those of the magnetic state, whose order, uneven filling of the orbitals or slight distortion can give a site a gradient or an asymmetry that the structure's symmetry forbids. Where it makes a site's atoms differ, the largest is given. An NQR line leaves out the hyperfine field of that order, which would split it.", "The remaining notes are on the crystal's structure and ground state.", "Where the moments lie on non-metals, the gap in r²SCAN+rVV10 can be far narrower than a hybrid functional's.", "r²SCAN+rVV10 can choose the wrong magnetic order, or give one to a crystal that really has none."], "caution": "The crystal's structure or ground state is in some doubt; see the notes after the results.", "structure": {"cell": {"a": 5.417, "b": 3.12, "c": 12.042, "beta": 98.16}, "sites": [["Zn", "4i", 0.2203, 0, 0.1689], ["O", "4i", 0.0345, 0, 0.5496], ["F", "4i", 0.1381, 0, 0.9108], ["F", "4i", 0.421, 0, 0.7506]], "relaxed_in": "r²SCAN+rVV10", "starting_structure": "a calculated one from the Alexandria database"}, "values": {"sites": {"Zn": {"Vzz_1e21_V_per_m2": 4.06, "asymmetry": 0.02, "Vzz_axis": "at 63° to its shortest bond (to F)", "isotope": "67Zn", "quadrupole_coupling_size_MHz": 12.0, "highest_NQR_line_MHz": 3.59}, "O": {"Vzz_1e21_V_per_m2": 14.3, "asymmetry": 0.02, "isotope": "17O", "quadrupole_coupling_size_MHz": 8.84, "highest_NQR_line_MHz": 2.65}, "F1": {"Vzz_1e21_V_per_m2": -4.32, "asymmetry": 0.01}, "F2": {"Vzz_1e21_V_per_m2": -4.73, "asymmetry": 0.01}}}, "ground_state": {"method": "r²SCAN+rVV10", "program": "dft", "energy_above_hull_meV_per_atom": 71, "magnetic_order": "antiferromagnetic"}, "notes_on_the_results": {"notes": ["The remaining notes are on the crystal's structure and ground state.", "In its magnetic order, a distortion strains the crystal by up to 0.7% and shifts atoms by up to 0.05 Å, which is averaged out in the structure that is given."]}, "run_times": {"this_property": ["r²SCAN+rVV10 single point with electric field gradients (16 atoms, 216 k-points, spin-polarised): 34 s on 16 vCPUs (AMD EPYC)."]}}